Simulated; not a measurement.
{"formula": "AgAlGeS4", "space_group": "I-4", "property": "Pockels effect", "method": {"name": "r²SCAN perturbation theory for χ⁽²⁾, the Raman tensors, the Born charges and the vibrations at Γ, in a clamped cell at 0 K and at low optical frequency", "program": "The DFT code, with our own scripts for combining those by Veithen, Gonze and Ghosez's formula", "known_error": "In our tests on ten bulk crystals with gaps over 1.5 eV in r²SCAN, a main entry was typically 16% from the measured one and 0.6 to 1.3 times it, but three or four times off against films of AlN and GaN, and other entries were rougher."}, "notes": ["r is in Voigt's notation, with x, y and z along a, b and c. Symmetry gives the entries that aren't listed, and all change sign in the inverted crystal.", "Each largest value is over all polarisations of the light and directions of the field. The field's sense, which isn't given, is the one that makes r positive, and its parts' signs follow that.", "A field E changes the refractive index n by −n³rE/2.", "The remaining notes are on the crystal's structure and ground state.", "r²SCAN puts Cu's and Ag's filled d levels too high, so such a compound's gap is typically 0.6 to 1.1 eV too narrow, and can close."], "values": {"largest_r_pm_per_V": 4.13, "largest_n3r_pm_per_V": 50.1, "largest_n3r_over_the_permittivity_along_the_field_pm_per_V": 6.48, "of_the_largest_r": {"light_polarised": "at θ = 50° from z and φ = 44° from x", "field": "at θ = 66° from z and φ = 46° from x", "electrons_part_pm_per_V": 2.49, "ions_part_pm_per_V": 1.64, "clamped_permittivity_along_the_field": 7.74, "vibrations_that_give_most": [{"frequency_cm-1": 60, "part_pm_per_V": 0.95, "kinetic_energy": "51% on Ag, 33% on S and 14% on Ge"}, {"frequency_cm-1": 211, "part_pm_per_V": 0.48, "kinetic_energy": "60% on S, 19% on Ge and 12% on Al"}, {"frequency_cm-1": 389, "part_pm_per_V": -0.26, "kinetic_energy": "64% on S and 32% on Ge"}]}, "r_pm_per_V": {"r41": 3.82, "r63": 2.89, "r13": 0.15, "r51": 0.0}, "electrons_parts_pm_per_V": {"r41": 2.19, "r63": 2.2, "r13": -0.3, "r51": -0.3}, "ions_parts_pm_per_V": {"r41": 1.63, "r63": 0.69, "r13": 0.45, "r51": 0.3}, "refractive_indices_for_light_polarised": {"across c": 2.296, "along c": 2.3}}, "structure": {"cell": {"a": 5.74, "c": 9.655}, "sites": [["Ag", "2a", 0, 0, 0], ["Al", "2b", 0, 0, 0.5], ["Ge", "2c", 0, 0.5, 0.25], ["S", "8g", 0.2149, 0.2435, 0.3668]], "relaxed_in": "r²SCAN", "starting_structure": "a calculated one from the Alexandria database"}, "ground_state": {"method": "r²SCAN", "program": "dft", "energy_above_hull_meV_per_atom": 8, "magnetic_order": "none"}, "notes_on_the_results": {"notes": ["The electrons' response keeps r²SCAN's own gap, which is about 2.7 eV on its k-mesh, though a mesh can miss the band edges. The cell is clamped, as above its acoustic resonances, so the part that a piezoelectric strain adds is left out.", "The product n³r is largest for about the same light and field as r.", "The ratio of n³r to the clamped permittivity along the field is largest for about the same light and field as r."]}, "run_times": {"this_property": ["r²SCAN DFPT Raman tensors and χ⁽²⁾ with their ground state (7 atoms, 4×4×4 k-mesh, 6×6×6 k-mesh for the density and further k-points of its own for the field's response): 67 s on 16 vCPUs (Intel Xeon).", "r²SCAN DFPT Γ-point phonons, permittivity and Born charges with their ground state (7 atoms, 5×5×5 k-mesh, further k-points of its own for the field's response): 29 s on 16 vCPUs (Intel Xeon).", "Together these used 26 vCPU-minutes."]}}